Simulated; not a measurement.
{"formula": "Ho2Al3Si2", "space_group": "C2/m", "property": "plasma frequency and Fermi velocity", "method": {"name": "r²SCAN", "program": "Our DFT code and BoltzTraP2 26.3.1", "known_error": "In our tests on 28 metals, its plasma frequencies missed the measured ones by 13% in the median and were mostly too high, most of all in the magnets Fe and FeSn, at 1.7 and 2.6 times the measured."}, "notes": ["BoltzTraP2 interpolated the bands from 432 irreducible k-points. The sums over the Fermi surface are at 300 K, without spin–orbit coupling. The plasma frequency is Drude's, unscreened. All electrons are taken to have one mean free path λ, which isn't calculated. Correlations that make electrons heavier are left out.", "The remaining notes are on the crystal's structure and ground state.", "Ho is calculated as trivalent, with its 4f electrons held in the core, so their moment and levels are left out. Its PAW file is pslibrary's, regenerated with an added f projector that was set by agreement with VASP."], "structure": {"cell": {"a": 10.084, "b": 4.02, "c": 6.566, "beta": 100.8}, "sites": [["Ho", "4i", 0.3802, 0, 0.6774], ["Al", "2a", 0, 0, 0], ["Al", "4i", 0.3062, 0, 0.1319], ["Si", "4i", 0.0928, 0, 0.6405]], "relaxed_in": "r²SCAN", "starting_structure": "a measured one from the Crystallography Open Database"}, "values": {"plasma_frequency_eV": 4.34, "rms_fermi_velocity_1e5_m_per_s": 7.15, "resistivity_times_mean_free_path_1e-16_ohm_m2": 19.7, "lowest_plasma_frequency_eV": 3.92, "highest_plasma_frequency_eV": 4.66, "resistivity_times_mean_free_path_along_best_axis_1e-16_ohm_m2": 17.8, "resistivity_times_mean_free_path_along_worst_axis_1e-16_ohm_m2": 22.3}, "ground_state": {"method": "r²SCAN", "program": "our DFT code", "energy_above_hull_meV_per_atom": 0, "magnetic_order_without_4f_moments": "none"}, "notes_on_the_results": {"notes": ["The plasma frequency is 4.66 eV at 2° from [101], 4.42 along b and 3.92 at 24° from c, with a root mean square of 4.34. On their own k-mesh, these sums have 0.26 states per eV and atom at the Fermi level.", "The resistivity times λ is 17.8 × 10⁻¹⁶ Ω m² along [101], 19.6 along b and 22.3 at 25° from [10−1], with a harmonic mean of 19.7."]}, "run_times": {"this_property": ["Our DFT code, r²SCAN single point with band energies, 3 runs (7 atoms, 360 k-points): from 6 s (bands at 320 k-points) to 11 s (bands at 432 k-points) on 16 vCPUs (AMD EPYC), summing to 25 s.", "BoltzTraP2, band interpolation and Boltzmann transport, 2 runs (7 atoms, 5 bands): 6 s (164 irreducible k-points) and 7 s (432 irreducible k-points) on 4 vCPUs (AMD EPYC).", "Together these used 7.5 vCPU-minutes."]}}